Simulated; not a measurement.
{"material": "amorphous GaNbO₄ on GaN", "family": "amorphous insulators on GaN and silicon carbide", "design": {"channel": "GaN", "host": "Nb", "guest": "Ga", "share": 0.5, "nitrogen": 0}, "what": "one periodic stack of amorphous GaNbO₄ and GaN(0001), with two interfaces", "formula": "Ga139Nb19H18N120O85", "method": "Quenched from the melt with the learned potential PET-MAD, and partly relaxed in r²SCAN with the channel's inner planes held. The barriers use this stack's line-up, HSE06 edges for the channel, and dielectric-dependent PBE0 edges for the vibrating glass. The channel is two mirrored halves, whose backs are capped with hydrogen and face each other across a gap.", "check_against_measurements": {"summary": "Barriers for holes were compared with 18 photoemission values from three groups, mostly of simple oxides on GaN. A change of insulator within one group's values was 0.63 eV off, against 1.03 eV for predicting no change, but among the metal oxides alone it was hardly better than predicting no change. Barriers for electrons failed the same check (1.6 eV off, no better than no change), and oxynitrides, the interface's own dipole and the other properties are unchecked.", "properties": {"barrier for holes": {"bar": "missed, with an error in a change of 0.63 eV, where 0.5 was allowed and predicting no change gives 1.03", "least_change_taken_as_resolved": "0.65 eV"}}, "failed": {"barrier for electrons": "an error in a change of 1.63 eV, against a bar of 0.50 and 1.60 for predicting no change"}}, "known_limit": "Against 12 measured cases on GaN and SiC, ten of this method's conduction edges were within about 0.8 eV, as often high as low. MgO's was about 3 eV too low, and that of an oxide of Al and Ti 1.5 eV too high. So a change in the barrier for electrons between insulators was no better than predicting none.", "caveats": ["By our own rule, a cell is partly crystallised if its cations' strongest Bragg peak is over half a perfect crystal's. Glassy ones have 0.15 to 0.4 of it, and some lie between.", "The hybrid's gaps of these glasses can miss those of real films by about 2 eV either way. Silica's is 9.9 eV against a measured 8.9 (Afanas'ev and Stesmans, 2000), and MgO's barriers on GaN are 2.3 eV for holes and 0.1 for electrons, against a measured 1.2 and 2.8 (Supardan and colleagues, 2019)."], "against_photoemission": "This very pair wasn't compared. In the check's Ga₂O₃ on GaN, the insulator's conduction edge over the channel's valence edge is 0.38 eV below one group's measured value, and the barrier for holes is within 0.1 eV of one group's measured value. This design may miss by another amount.", "quench_ps": 14.4, "partly_crystallised": false, "strongest_bragg_peak_of_the_cations": 0.256, "barriers_ev": {"electrons": 1.284, "holes": 1.194}, "r2scan_gap_at_one_k_point_ev": 2.391, "largest_force_left_ev_angstrom": 0.059, "structure_from_learned_potential": {"lattice_angstrom": [[9.567, 5.524, 0.0], [-9.567, 5.524, 0.0], [0.0, 0.0, 46.636]], "sites_fractional": [["Ga", 0.9985, 0.5005, 0.6002], ["Ga", 0.1647, 0.8305, 0.6017], ["Ga", 0.99, 0.997, 0.6009], ["Ga", 0.1596, 0.3304, 0.6023], ["Ga", 0.3314, 0.6639, 0.5991], ["Ga", 0.3241, 0.1578, 0.6035], ["Ga", 0.4902, 0.4913, 0.6035], ["Ga", 0.6603, 0.8258, 0.6038], ["Ga", 0.5037, 0.9984, 0.6012], ["Ga", 0.6616, 0.3293, 0.6019], ["Ga", 0.8296, 0.6629, 0.6018], ["Ga", 0.8313, 0.1665, 0.6012], ["N", 0.1653, 0.6671, 0.5869], ["N", 0.3337, 0.9981, 0.5892], ["N", 0.1608, 0.1629, 0.5888], ["N", 0.3278, 0.4937, 0.5877], ["N", 0.4996, 0.831, 0.5876], ["N", 0.4917, 0.3264, 0.5897], ["N", 0.6594, 0.6581, 0.5888], ["N", 0.8226, 0.9956, 0.5878], ["N", 0.6658, 0.1674, 0.587], ["N", 0.8283, 0.4966, 0.5884], ["N", 0.9979, 0.8318, 0.5883], ["N", 0.9976, 0.3324, 0.5874], ["Ga", 0.1667, 0.6671, 0.5454], ["Ga", 0.3338, 0.0002, 0.5465], ["Ga", 0.1662, 0.1664, 0.5464], ["Ga", 0.3328, 0.4986, 0.5459], ["Ga", 0.5011, 0.8336, 0.5459], ["Ga", 0.4988, 0.3326, 0.5468], ["Ga", 0.6653, 0.6655, 0.5467], ["Ga", 0.8311, 0.9992, 0.5461], ["Ga", 0.667, 0.1671, 0.5457], ["Ga", 0.8324, 0.4995, 0.5461], ["Ga", 0.9999, 0.8331, 0.5462], ["Ga", 0.0, 0.333, 0.5458], ["N", 0.0, 0.5, 0.5322], ["N", 0.1667, 0.8333, 0.5322], ["N", 0.0, 0.0, 0.5322], ["N", 0.1667, 0.3333, 0.5322], ["N", 0.3333, 0.6667, 0.5322], ["N", 0.3333, 0.1667, 0.5322], ["N", 0.5, 0.5, 0.5322], ["N", 0.6667, 0.8333, 0.5322], ["N", 0.5, 0.0, 0.5322], ["N", 0.6667, 0.3333, 0.5322], ["N", 0.8333, 0.6667, 0.5322], ["N", 0.8333, 0.1667, 0.5322], ["Ga", 0.0, 0.5, 0.4902], ["Ga", 0.1667, 0.8333, 0.4902], ["Ga", 0.0, 0.0, 0.4902], ["Ga", 0.1667, 0.3333, 0.4902], ["Ga", 0.3333, 0.6667, 0.4902], ["Ga", 0.3333, 0.1667, 0.4902], ["Ga", 0.5, 0.5, 0.4902], ["Ga", 0.6667, 0.8333, 0.4902], ["Ga", 0.5, 0.0, 0.4902], ["Ga", 0.6667, 0.3333, 0.4902], ["Ga", 0.8333, 0.6667, 0.4902], ["Ga", 0.8333, 0.1667, 0.4902], ["N", 0.1667, 0.6667, 0.4765], ["N", 0.3333, 1.0, 0.4765], ["N", 0.1667, 0.1667, 0.4765], ["N", 0.3333, 0.5, 0.4765], ["N", 0.5, 0.8333, 0.4765], ["N", 0.5, 0.3333, 0.4765], ["N", 0.6667, 0.6667, 0.4765], ["N", 0.8333, 1.0, 0.4765], ["N", 0.6667, 0.1667, 0.4765], ["N", 0.8333, 0.5, 0.4765], ["N", 0.0, 0.8333, 0.4765], ["N", 1.0, 0.3333, 0.4765], ["Ga", 0.1667, 0.6667, 0.4346], ["Ga", 0.3333, 1.0, 0.4346], ["Ga", 0.1667, 0.1667, 0.4346], ["Ga", 0.3333, 0.5, 0.4346], ["Ga", 0.5, 0.8333, 0.4346], ["Ga", 0.5, 0.3333, 0.4346], ["Ga", 0.6667, 0.6667, 0.4346], ["Ga", 0.8333, 1.0, 0.4346], ["Ga", 0.6667, 0.1667, 0.4346], ["Ga", 0.8333, 0.5, 0.4346], ["Ga", 0.0, 0.8333, 0.4346], ["Ga", 1.0, 0.3333, 0.4346], ["N", 0.0, 0.5, 0.4208], ["N", 0.1667, 0.8333, 0.4208], ["N", 0.0, 0.0, 0.4208], ["N", 0.1667, 0.3333, 0.4208], ["N", 0.3333, 0.6667, 0.4208], ["N", 0.3333, 0.1667, 0.4208], ["N", 0.5, 0.5, 0.4208], ["N", 0.6667, 0.8333, 0.4208], ["N", 0.5, 0.0, 0.4208], ["N", 0.6667, 0.3333, 0.4208], ["N", 0.8333, 0.6667, 0.4208], ["N", 0.8333, 0.1667, 0.4208], ["Ga", 0.0, 0.5, 0.3789], ["Ga", 0.1667, 0.8333, 0.3789], ["Ga", 0.0, 0.0, 0.3789], ["Ga", 0.1667, 0.3333, 0.3789], ["Ga", 0.3333, 0.6667, 0.3789], ["Ga", 0.3333, 0.1667, 0.3789], ["Ga", 0.5, 0.5, 0.3789], ["Ga", 0.6667, 0.8333, 0.3789], ["Ga", 0.5, 0.0, 0.3789], ["Ga", 0.6667, 0.3333, 0.3789], ["Ga", 0.8333, 0.6667, 0.3789], ["Ga", 0.8333, 0.1667, 0.3789], ["N", 0.1667, 0.6667, 0.3651], ["N", 0.3333, 1.0, 0.3651], ["N", 0.1667, 0.1667, 0.3651], ["N", 0.3333, 0.5, 0.3651], ["N", 0.5, 0.8333, 0.3651], ["N", 0.5, 0.3333, 0.3651], ["N", 0.6667, 0.6667, 0.3651], ["N", 0.8333, 1.0, 0.3651], ["N", 0.6667, 0.1667, 0.3651], ["N", 0.8333, 0.5, 0.3651], ["N", 0.0, 0.8333, 0.3651], ["N", 1.0, 0.3333, 0.3651], ["H", 0.3333, 1.0, 0.3433], ["H", 0.1667, 0.1667, 0.3433], ["H", 0.3333, 0.5, 0.3433], ["H", 0.5, 0.8333, 0.3433], ["H", 0.6667, 0.6667, 0.3433], ["H", 0.6667, 0.1667, 0.3433], ["H", 0.8333, 0.5, 0.3433], ["H", 0.0, 0.8333, 0.3433], ["H", 1.0, 0.3333, 0.3433], ["Ga", 0.9987, 0.5062, 0.9995], ["Ga", 0.1685, 0.8376, 0.0015], ["Ga", 0.0005, 0.0024, 0.0021], ["Ga", 0.1692, 0.3398, 0.9999], ["Ga", 0.3322, 0.6726, 0.9983], ["Ga", 0.3362, 0.1721, 0.0006], ["Ga", 0.5026, 0.5067, 0.9988], ["Ga", 0.6656, 0.8346, 0.0006], ["Ga", 0.4993, 0.0027, 0.9989], ["Ga", 0.6694, 0.3397, 0.0006], ["Ga", 0.833, 0.6699, 0.0002], ["Ga", 0.8376, 0.1683, 0.0029], ["N", 0.1666, 0.6695, 0.0138], ["N", 0.3363, 0.0056, 0.0143], ["N", 0.1688, 0.1731, 0.014], ["N", 0.3365, 0.5081, 0.0127], ["N", 0.4993, 0.8367, 0.0131], ["N", 0.5008, 0.3392, 0.0136], ["N", 0.667, 0.6692, 0.0142], ["N", 0.8315, 0.9975, 0.0153], ["N", 0.6677, 0.1692, 0.0128], ["N", 0.8337, 0.5048, 0.0146], ["N", 0.0002, 0.8343, 0.0142], ["N", 0.0034, 0.3414, 0.0137], ["Ga", 0.1668, 0.6666, 0.0555], ["Ga", 0.3342, 0.0009, 0.0558], ["Ga", 0.1675, 0.168, 0.0558], ["Ga", 0.3346, 0.5018, 0.055], ["Ga", 0.4996, 0.8335, 0.0552], ["Ga", 0.5001, 0.3346, 0.0555], ["Ga", 0.6667, 0.6666, 0.0556], ["Ga", 0.8327, 0.9987, 0.0565], ["Ga", 0.6661, 0.1667, 0.0554], ["Ga", 0.8337, 0.5008, 0.0558], ["Ga", 0.9997, 0.8328, 0.0559], ["Ga", 0.0014, 0.3354, 0.0556], ["N", 0.0, 0.5, 0.0694], ["N", 0.1667, 0.8333, 0.0694], ["N", 0.0, 0.0, 0.0694], ["N", 0.1667, 0.3333, 0.0694], ["N", 0.3333, 0.6667, 0.0694], ["N", 0.3333, 0.1667, 0.0694], ["N", 0.5, 0.5, 0.0694], ["N", 0.6667, 0.8333, 0.0694], ["N", 0.5, 0.0, 0.0694], ["N", 0.6667, 0.3333, 0.0694], ["N", 0.8333, 0.6667, 0.0694], ["N", 0.8333, 0.1667, 0.0694], ["Ga", 0.0, 0.5, 0.1114], ["Ga", 0.1667, 0.8333, 0.1114], ["Ga", 0.0, 0.0, 0.1114], ["Ga", 0.1667, 0.3333, 0.1114], ["Ga", 0.3333, 0.6667, 0.1114], ["Ga", 0.3333, 0.1667, 0.1114], ["Ga", 0.5, 0.5, 0.1114], ["Ga", 0.6667, 0.8333, 0.1114], ["Ga", 0.5, 0.0, 0.1114], ["Ga", 0.6667, 0.3333, 0.1114], ["Ga", 0.8333, 0.6667, 0.1114], ["Ga", 0.8333, 0.1667, 0.1114], ["N", 0.1667, 0.6667, 0.1251], ["N", 0.3333, 1.0, 0.1251], ["N", 0.1667, 0.1667, 0.1251], ["N", 0.3333, 0.5, 0.1251], ["N", 0.5, 0.8333, 0.1251], ["N", 0.5, 0.3333, 0.1251], ["N", 0.6667, 0.6667, 0.1251], ["N", 0.8333, 1.0, 0.1251], ["N", 0.6667, 0.1667, 0.1251], ["N", 0.8333, 0.5, 0.1251], ["N", 0.0, 0.8333, 0.1251], ["N", 1.0, 0.3333, 0.1251], ["Ga", 0.1667, 0.6667, 0.1671], ["Ga", 0.3333, 1.0, 0.1671], ["Ga", 0.1667, 0.1667, 0.1671], ["Ga", 0.3333, 0.5, 0.1671], ["Ga", 0.5, 0.8333, 0.1671], ["Ga", 0.5, 0.3333, 0.1671], ["Ga", 0.6667, 0.6667, 0.1671], ["Ga", 0.8333, 1.0, 0.1671], ["Ga", 0.6667, 0.1667, 0.1671], ["Ga", 0.8333, 0.5, 0.1671], ["Ga", 0.0, 0.8333, 0.1671], ["Ga", 1.0, 0.3333, 0.1671], ["N", 0.0, 0.5, 0.1808], ["N", 0.1667, 0.8333, 0.1808], ["N", 0.0, 0.0, 0.1808], ["N", 0.1667, 0.3333, 0.1808], ["N", 0.3333, 0.6667, 0.1808], ["N", 0.3333, 0.1667, 0.1808], ["N", 0.5, 0.5, 0.1808], ["N", 0.6667, 0.8333, 0.1808], ["N", 0.5, 0.0, 0.1808], ["N", 0.6667, 0.3333, 0.1808], ["N", 0.8333, 0.6667, 0.1808], ["N", 0.8333, 0.1667, 0.1808], ["Ga", 0.0, 0.5, 0.2228], ["Ga", 0.1667, 0.8333, 0.2228], ["Ga", 0.0, 0.0, 0.2228], ["Ga", 0.1667, 0.3333, 0.2228], ["Ga", 0.3333, 0.6667, 0.2228], ["Ga", 0.3333, 0.1667, 0.2228], ["Ga", 0.5, 0.5, 0.2228], ["Ga", 0.6667, 0.8333, 0.2228], ["Ga", 0.5, 0.0, 0.2228], ["Ga", 0.6667, 0.3333, 0.2228], ["Ga", 0.8333, 0.6667, 0.2228], ["Ga", 0.8333, 0.1667, 0.2228], ["N", 0.1667, 0.6667, 0.2365], ["N", 0.3333, 1.0, 0.2365], ["N", 0.1667, 0.1667, 0.2365], ["N", 0.3333, 0.5, 0.2365], ["N", 0.5, 0.8333, 0.2365], ["N", 0.5, 0.3333, 0.2365], ["N", 0.6667, 0.6667, 0.2365], ["N", 0.8333, 1.0, 0.2365], ["N", 0.6667, 0.1667, 0.2365], ["N", 0.8333, 0.5, 0.2365], ["N", 0.0, 0.8333, 0.2365], ["N", 1.0, 0.3333, 0.2365], ["H", 0.3333, 1.0, 0.2584], ["H", 0.1667, 0.1667, 0.2584], ["H", 0.3333, 0.5, 0.2584], ["H", 0.5, 0.8333, 0.2584], ["H", 0.6667, 0.6667, 0.2584], ["H", 0.6667, 0.1667, 0.2584], ["H", 0.8333, 0.5, 0.2584], ["H", 0.0, 0.8333, 0.2584], ["H", 1.0, 0.3333, 0.2584], ["O", 0.6546, 0.1256, 0.8665], ["O", 0.0264, 0.5191, 0.639], ["Nb", 0.1004, 0.3396, 0.8363], ["O", 0.2846, 0.0987, 0.8026], ["O", 0.1803, 0.8258, 0.6418], ["Nb", 0.0668, 0.6434, 0.8164], ["Ga", 0.9195, 0.9895, 0.7749], ["O", 0.654, 0.8091, 0.9609], ["O", 0.5536, 0.6906, 0.8263], ["O", 0.7538, 0.239, 0.8099], ["Nb", 0.9313, 0.0888, 0.9343], ["O", 0.2997, 0.0235, 0.7026], ["O", 0.9225, 0.2493, 0.8584], ["O", 0.5551, 0.9664, 0.8242], ["Nb", 0.6722, 0.1771, 0.6618], ["Nb", 0.8533, 0.5242, 0.9324], ["Ga", 0.597, 0.8418, 0.8039], ["Ga", 0.4759, 0.6457, 0.6586], ["O", 0.6714, 0.3611, 0.9616], ["O", 0.9322, 0.9742, 0.6387], ["O", 0.1405, 0.3156, 0.6428], ["O", 0.3114, 0.7038, 0.9594], ["O", 0.8409, 0.3903, 0.9076], ["O", 0.008, 0.2665, 0.9124], ["O", 0.1295, 0.0253, 0.7497], ["O", 0.421, 0.4337, 0.7941], ["Ga", 0.4199, 0.2696, 0.7885], ["O", 0.2691, 0.2772, 0.6984], ["Nb", 0.6748, 0.6851, 0.9369], ["O", 0.5603, 0.8855, 0.7251], ["O", 0.7826, 0.8429, 0.7541], ["O", 0.7693, 0.9848, 0.7978], ["Nb", 0.4141, 0.9244, 0.7134], ["O", 0.4828, 0.7349, 0.7744], ["Ga", 0.5655, 0.4198, 0.7334], ["O", 0.8358, 0.6738, 0.6415], ["O", 0.376, 0.3427, 0.9127], ["O", 0.347, 0.1804, 0.9605], ["O", 0.7355, 0.7792, 0.6964], ["O", 0.1645, 0.4366, 0.7417], ["O", 0.2634, 0.6661, 0.8034], ["Ga", 0.218, 0.9629, 0.7725], ["O", 0.011, 0.9675, 0.8077], ["Nb", 0.4585, 0.9687, 0.86], ["Ga", 0.2667, 0.5648, 0.7131], ["Ga", 0.2341, 0.6166, 0.8748], ["O", 0.9919, 0.4654, 0.7937], ["O", 0.302, 0.4771, 0.8451], ["O", 0.1239, 0.7906, 0.7901], ["O", 0.1473, 0.5163, 0.6831], ["Nb", 0.2944, 0.8245, 0.9342], ["O", 0.1263, 0.1424, 0.9204], ["O", 0.4483, 0.9236, 0.9047], ["O", 0.178, 0.3989, 0.7983], ["Nb", 0.0279, 0.3317, 0.7675], ["O", 0.8634, 0.567, 0.8147], ["O", 0.8582, 0.3262, 0.7527], ["O", 0.6439, 0.3043, 0.6419], ["O", 0.5916, 0.3311, 0.8033], ["Ga", 0.5845, 0.0665, 0.927], ["O", 0.5397, 0.1999, 0.9151], ["O", 0.1841, 0.7025, 0.9043], ["O", 0.7823, 0.9676, 0.8558], ["O", 0.0268, 0.8903, 0.6816], ["Ga", 0.0091, 0.3651, 0.6601], ["Nb", 0.63, 0.7569, 0.7296], ["Ga", 0.0814, 0.8045, 0.8872], ["Nb", 0.7751, 0.4039, 0.791], ["O", 0.2104, 0.9402, 0.9127], ["O", 0.4801, 0.9873, 0.9591], ["O", 0.5213, 0.5209, 0.9586], ["O", 0.5701, 0.0958, 0.696], ["O", 0.817, 0.671, 0.9598], ["O", 0.1978, 0.3712, 0.9606], ["O", 0.9585, 0.5845, 0.7137], ["Nb", 0.3843, 0.5614, 0.8096], ["O", 0.8458, 0.205, 0.6407], ["O", 0.3193, 0.0139, 0.8538], ["O", 0.188, 0.8688, 0.9624], ["O", 0.9332, 0.68, 0.9091], ["O", 0.4165, 0.2567, 0.7482], ["O", 0.0212, 0.0094, 0.9633], ["Nb", 0.1385, 0.0246, 0.8367], ["O", 0.4435, 0.4679, 0.6438], ["O", 0.6647, 0.4978, 0.9189], ["O", 0.2825, 0.7195, 0.7321], ["O", 0.552, 0.5717, 0.741], ["Ga", 0.2061, 0.9698, 0.6672], ["O", 0.9839, 0.1555, 0.7563], ["Nb", 0.8243, 0.4164, 0.7179], ["O", 0.3391, 0.6647, 0.6385], ["Ga", 0.826, 0.2363, 0.8912], ["O", 0.9648, 0.2066, 0.8102], ["O", 0.9758, 0.5305, 0.9611], ["O", 0.0943, 0.513, 0.8481], ["Ga", 0.1794, 0.0306, 0.9425], ["O", 0.6563, 0.4013, 0.7027], ["O", 0.6458, 0.7804, 0.643], ["Ga", 0.2575, 0.1464, 0.7233], ["Nb", 0.7744, 0.1057, 0.831], ["O", 0.3676, 0.9466, 0.7576], ["O", 0.857, 0.908, 0.919], ["O", 0.854, 0.3078, 0.6873], ["Ga", 0.2889, 0.3019, 0.6603], ["O", 0.4426, 0.6283, 0.6971], ["O", 0.5604, 0.0213, 0.6394], ["O", 0.0038, 0.9093, 0.868], ["O", 0.655, 0.7112, 0.898], ["Ga", 0.1922, 0.6694, 0.6578], ["Nb", 0.5135, 0.3286, 0.9341], ["Ga", 0.3288, 0.7642, 0.7694], ["O", 0.3327, 0.8181, 0.6825], ["Ga", 0.813, 0.8614, 0.8801], ["O", 0.1564, 0.1923, 0.8471], ["Nb", 0.2115, 0.3524, 0.9218], ["Nb", 0.8558, 0.822, 0.6632], ["O", 0.7523, 0.0895, 0.9174], ["O", 0.0979, 0.7514, 0.8497], ["O", 0.3725, 0.7773, 0.859], ["O", 0.7278, 0.4551, 0.755], ["O", 0.2599, 0.5119, 0.9016], ["O", 0.8806, 0.15, 0.9663], ["O", 0.2831, 0.1378, 0.6441]]}, "structure_after_r2scan": {"lattice_angstrom": [[9.567, 5.524, 0.0], [-9.567, 5.524, 0.0], [0.0, 0.0, 46.636]], "sites_fractional": [["Ga", 0.0001, 0.4997, 0.6005], ["Ga", 0.1665, 0.8297, 0.6018], ["Ga", 0.9911, 0.9965, 0.6009], ["Ga", 0.1611, 0.3298, 0.6024], ["Ga", 0.3326, 0.6633, 0.5994], ["Ga", 0.3254, 0.157, 0.6032], ["Ga", 0.4914, 0.4905, 0.6033], ["Ga", 0.662, 0.8253, 0.6037], ["Ga", 0.5055, 0.9985, 0.6014], ["Ga", 0.6626, 0.3286, 0.6021], ["Ga", 0.831, 0.6626, 0.6016], ["Ga", 0.8318, 0.1659, 0.6013], ["N", 0.1666, 0.6664, 0.5869], ["N", 0.335, 0.9974, 0.5891], ["N", 0.162, 0.1625, 0.5887], ["N", 0.329, 0.4933, 0.5876], ["N", 0.5007, 0.8308, 0.5877], ["N", 0.493, 0.3257, 0.5895], ["N", 0.6607, 0.6573, 0.5886], ["N", 0.8237, 0.9954, 0.5877], ["N", 0.667, 0.1673, 0.5869], ["N", 0.8299, 0.4959, 0.5885], ["N", 0.9997, 0.8318, 0.5883], ["N", 0.9988, 0.3316, 0.5874], ["Ga", 0.1668, 0.6671, 0.5455], ["Ga", 0.334, 0.0001, 0.5466], ["Ga", 0.1662, 0.1665, 0.5465], ["Ga", 0.3328, 0.4986, 0.546], ["Ga", 0.5012, 0.8337, 0.5461], ["Ga", 0.499, 0.3326, 0.5468], ["Ga", 0.6654, 0.6654, 0.5466], ["Ga", 0.8311, 0.9992, 0.5461], ["Ga", 0.6671, 0.1671, 0.5458], ["Ga", 0.8326, 0.4993, 0.5463], ["Ga", 0.0001, 0.8332, 0.5462], ["Ga", 0.0002, 0.3329, 0.5459], ["N", 0.0, 0.5, 0.5322], ["N", 0.1667, 0.8333, 0.5322], ["N", 0.0, 0.0, 0.5322], ["N", 0.1667, 0.3333, 0.5322], ["N", 0.3333, 0.6667, 0.5322], ["N", 0.3333, 0.1667, 0.5322], ["N", 0.5, 0.5, 0.5322], ["N", 0.6667, 0.8333, 0.5322], ["N", 0.5, 0.0, 0.5322], ["N", 0.6667, 0.3333, 0.5322], ["N", 0.8333, 0.6667, 0.5322], ["N", 0.8333, 0.1667, 0.5322], ["Ga", 0.0, 0.5, 0.4902], ["Ga", 0.1667, 0.8333, 0.4902], ["Ga", 0.0, 0.0, 0.4902], ["Ga", 0.1667, 0.3333, 0.4902], ["Ga", 0.3333, 0.6667, 0.4902], ["Ga", 0.3333, 0.1667, 0.4902], ["Ga", 0.5, 0.5, 0.4902], ["Ga", 0.6667, 0.8333, 0.4902], ["Ga", 0.5, 0.0, 0.4902], ["Ga", 0.6667, 0.3333, 0.4902], ["Ga", 0.8333, 0.6667, 0.4902], ["Ga", 0.8333, 0.1667, 0.4902], ["N", 0.1667, 0.6667, 0.4765], ["N", 0.3333, 1.0, 0.4765], ["N", 0.1667, 0.1667, 0.4765], ["N", 0.3333, 0.5, 0.4765], ["N", 0.5, 0.8333, 0.4765], ["N", 0.5, 0.3333, 0.4765], ["N", 0.6667, 0.6667, 0.4765], ["N", 0.8333, 1.0, 0.4765], ["N", 0.6667, 0.1667, 0.4765], ["N", 0.8333, 0.5, 0.4765], ["N", 0.0, 0.8333, 0.4765], ["N", 1.0, 0.3333, 0.4765], ["Ga", 0.1667, 0.6667, 0.4346], ["Ga", 0.3333, 1.0, 0.4346], ["Ga", 0.1667, 0.1667, 0.4346], ["Ga", 0.3333, 0.5, 0.4346], ["Ga", 0.5, 0.8333, 0.4346], ["Ga", 0.5, 0.3333, 0.4346], ["Ga", 0.6667, 0.6667, 0.4346], ["Ga", 0.8333, 1.0, 0.4346], ["Ga", 0.6667, 0.1667, 0.4346], ["Ga", 0.8333, 0.5, 0.4346], ["Ga", 0.0, 0.8333, 0.4346], ["Ga", 1.0, 0.3333, 0.4346], ["N", 0.0, 0.5, 0.4208], ["N", 0.1667, 0.8333, 0.4208], ["N", 0.0, 0.0, 0.4208], ["N", 0.1667, 0.3333, 0.4208], ["N", 0.3333, 0.6667, 0.4208], ["N", 0.3333, 0.1667, 0.4208], ["N", 0.5, 0.5, 0.4208], ["N", 0.6667, 0.8333, 0.4208], ["N", 0.5, 0.0, 0.4208], ["N", 0.6667, 0.3333, 0.4208], ["N", 0.8333, 0.6667, 0.4208], ["N", 0.8333, 0.1667, 0.4208], ["Ga", 0.0, 0.5, 0.3789], ["Ga", 0.1667, 0.8333, 0.3789], ["Ga", 0.0, 0.0, 0.3789], ["Ga", 0.1667, 0.3333, 0.3789], ["Ga", 0.3333, 0.6667, 0.3789], ["Ga", 0.3333, 0.1667, 0.3789], ["Ga", 0.5, 0.5, 0.3789], ["Ga", 0.6667, 0.8333, 0.3789], ["Ga", 0.5, 0.0, 0.3789], ["Ga", 0.6667, 0.3333, 0.3789], ["Ga", 0.8333, 0.6667, 0.3789], ["Ga", 0.8333, 0.1667, 0.3789], ["N", 0.1667, 0.6667, 0.3651], ["N", 0.3333, 1.0, 0.3651], ["N", 0.1667, 0.1667, 0.3651], ["N", 0.3333, 0.5, 0.3651], ["N", 0.5, 0.8333, 0.3651], ["N", 0.5, 0.3333, 0.3651], ["N", 0.6667, 0.6667, 0.3651], ["N", 0.8333, 1.0, 0.3651], ["N", 0.6667, 0.1667, 0.3651], ["N", 0.8333, 0.5, 0.3651], ["N", 0.0, 0.8333, 0.3651], ["N", 1.0, 0.3333, 0.3651], ["H", 0.3333, 1.0, 0.3433], ["H", 0.1667, 0.1667, 0.3433], ["H", 0.3333, 0.5, 0.3433], ["H", 0.5, 0.8333, 0.3433], ["H", 0.6667, 0.6667, 0.3433], ["H", 0.6667, 0.1667, 0.3433], ["H", 0.8333, 0.5, 0.3433], ["H", 0.0, 0.8333, 0.3433], ["H", 1.0, 0.3333, 0.3433], ["Ga", 0.0002, 0.5047, 0.9991], ["Ga", 0.171, 0.8376, 0.0013], ["Ga", 0.003, 0.0027, 0.002], ["Ga", 0.1713, 0.3387, 0.9996], ["Ga", 0.3334, 0.6721, 0.9981], ["Ga", 0.3388, 0.1718, 0.0003], ["Ga", 0.5048, 0.5058, 0.9983], ["Ga", 0.6673, 0.8333, 1.0], ["Ga", 0.5022, 0.0026, 0.9984], ["Ga", 0.6718, 0.3391, 0.0003], ["Ga", 0.8355, 0.6694, 0.9998], ["Ga", 0.8397, 0.1673, 0.0019], ["N", 0.1679, 0.6689, 0.0135], ["N", 0.3393, 0.0055, 0.014], ["N", 0.1718, 0.1728, 0.0139], ["N", 0.3386, 0.5077, 0.0123], ["N", 0.5014, 0.8362, 0.0127], ["N", 0.5035, 0.3391, 0.0134], ["N", 0.6693, 0.6685, 0.0139], ["N", 0.8335, 0.9969, 0.0149], ["N", 0.6702, 0.1687, 0.0125], ["N", 0.8359, 0.5045, 0.0143], ["N", 0.0026, 0.8343, 0.014], ["N", 0.005, 0.3399, 0.0133], ["Ga", 0.1668, 0.6665, 0.0554], ["Ga", 0.3346, 0.0011, 0.0556], ["Ga", 0.1679, 0.1681, 0.0557], ["Ga", 0.3347, 0.5017, 0.0548], ["Ga", 0.4999, 0.8336, 0.055], ["Ga", 0.5004, 0.3346, 0.0553], ["Ga", 0.6669, 0.6666, 0.0554], ["Ga", 0.8328, 0.9987, 0.0562], ["Ga", 0.6664, 0.1665, 0.0551], ["Ga", 0.8339, 0.5009, 0.0557], ["Ga", 0.9999, 0.8327, 0.0558], ["Ga", 0.0014, 0.3351, 0.0554], ["N", 0.0, 0.5, 0.0694], ["N", 0.1667, 0.8333, 0.0694], ["N", 0.0, 0.0, 0.0694], ["N", 0.1667, 0.3333, 0.0694], ["N", 0.3333, 0.6667, 0.0694], ["N", 0.3333, 0.1667, 0.0694], ["N", 0.5, 0.5, 0.0694], ["N", 0.6667, 0.8333, 0.0694], ["N", 0.5, 0.0, 0.0694], ["N", 0.6667, 0.3333, 0.0694], ["N", 0.8333, 0.6667, 0.0694], ["N", 0.8333, 0.1667, 0.0694], ["Ga", 0.0, 0.5, 0.1114], ["Ga", 0.1667, 0.8333, 0.1114], ["Ga", 0.0, 0.0, 0.1114], ["Ga", 0.1667, 0.3333, 0.1114], ["Ga", 0.3333, 0.6667, 0.1114], ["Ga", 0.3333, 0.1667, 0.1114], ["Ga", 0.5, 0.5, 0.1114], ["Ga", 0.6667, 0.8333, 0.1114], ["Ga", 0.5, 0.0, 0.1114], ["Ga", 0.6667, 0.3333, 0.1114], ["Ga", 0.8333, 0.6667, 0.1114], ["Ga", 0.8333, 0.1667, 0.1114], ["N", 0.1667, 0.6667, 0.1251], ["N", 0.3333, 1.0, 0.1251], ["N", 0.1667, 0.1667, 0.1251], ["N", 0.3333, 0.5, 0.1251], ["N", 0.5, 0.8333, 0.1251], ["N", 0.5, 0.3333, 0.1251], ["N", 0.6667, 0.6667, 0.1251], ["N", 0.8333, 1.0, 0.1251], ["N", 0.6667, 0.1667, 0.1251], ["N", 0.8333, 0.5, 0.1251], ["N", 0.0, 0.8333, 0.1251], ["N", 1.0, 0.3333, 0.1251], ["Ga", 0.1667, 0.6667, 0.1671], ["Ga", 0.3333, 1.0, 0.1671], ["Ga", 0.1667, 0.1667, 0.1671], ["Ga", 0.3333, 0.5, 0.1671], ["Ga", 0.5, 0.8333, 0.1671], ["Ga", 0.5, 0.3333, 0.1671], ["Ga", 0.6667, 0.6667, 0.1671], ["Ga", 0.8333, 1.0, 0.1671], ["Ga", 0.6667, 0.1667, 0.1671], ["Ga", 0.8333, 0.5, 0.1671], ["Ga", 0.0, 0.8333, 0.1671], ["Ga", 1.0, 0.3333, 0.1671], ["N", 0.0, 0.5, 0.1808], ["N", 0.1667, 0.8333, 0.1808], ["N", 0.0, 0.0, 0.1808], ["N", 0.1667, 0.3333, 0.1808], ["N", 0.3333, 0.6667, 0.1808], ["N", 0.3333, 0.1667, 0.1808], ["N", 0.5, 0.5, 0.1808], ["N", 0.6667, 0.8333, 0.1808], ["N", 0.5, 0.0, 0.1808], ["N", 0.6667, 0.3333, 0.1808], ["N", 0.8333, 0.6667, 0.1808], ["N", 0.8333, 0.1667, 0.1808], ["Ga", 0.0, 0.5, 0.2228], ["Ga", 0.1667, 0.8333, 0.2228], ["Ga", 0.0, 0.0, 0.2228], ["Ga", 0.1667, 0.3333, 0.2228], ["Ga", 0.3333, 0.6667, 0.2228], ["Ga", 0.3333, 0.1667, 0.2228], ["Ga", 0.5, 0.5, 0.2228], ["Ga", 0.6667, 0.8333, 0.2228], ["Ga", 0.5, 0.0, 0.2228], ["Ga", 0.6667, 0.3333, 0.2228], ["Ga", 0.8333, 0.6667, 0.2228], ["Ga", 0.8333, 0.1667, 0.2228], ["N", 0.1667, 0.6667, 0.2365], ["N", 0.3333, 1.0, 0.2365], ["N", 0.1667, 0.1667, 0.2365], ["N", 0.3333, 0.5, 0.2365], ["N", 0.5, 0.8333, 0.2365], ["N", 0.5, 0.3333, 0.2365], ["N", 0.6667, 0.6667, 0.2365], ["N", 0.8333, 1.0, 0.2365], ["N", 0.6667, 0.1667, 0.2365], ["N", 0.8333, 0.5, 0.2365], ["N", 0.0, 0.8333, 0.2365], ["N", 1.0, 0.3333, 0.2365], ["H", 0.3333, 1.0, 0.2584], ["H", 0.1667, 0.1667, 0.2584], ["H", 0.3333, 0.5, 0.2584], ["H", 0.5, 0.8333, 0.2584], ["H", 0.6667, 0.6667, 0.2584], ["H", 0.6667, 0.1667, 0.2584], ["H", 0.8333, 0.5, 0.2584], ["H", 0.0, 0.8333, 0.2584], ["H", 1.0, 0.3333, 0.2584], ["O", 0.6703, 0.1226, 0.864], ["O", 0.0324, 0.517, 0.6391], ["Nb", 0.1047, 0.345, 0.8315], ["O", 0.3007, 0.0886, 0.8021], ["O", 0.1861, 0.8241, 0.6417], ["Nb", 0.0857, 0.6312, 0.8177], ["Ga", 0.9356, 0.9778, 0.7737], ["O", 0.6593, 0.8062, 0.9604], ["O", 0.5644, 0.6797, 0.8253], ["O", 0.7622, 0.2075, 0.8028], ["Nb", 0.9366, 0.0862, 0.9339], ["O", 0.3036, 0.0172, 0.7023], ["O", 0.9332, 0.2488, 0.8552], ["O", 0.5691, 0.9548, 0.8231], ["Nb", 0.6745, 0.1792, 0.6624], ["Nb", 0.8584, 0.5165, 0.9315], ["Ga", 0.6046, 0.8293, 0.8023], ["Ga", 0.4797, 0.6427, 0.6585], ["O", 0.6768, 0.3566, 0.9612], ["O", 0.9306, 0.973, 0.6383], ["O", 0.1429, 0.3128, 0.6428], ["O", 0.317, 0.7036, 0.959], ["O", 0.8467, 0.3835, 0.9065], ["O", 0.0157, 0.2621, 0.9103], ["O", 0.1311, 0.0126, 0.7503], ["O", 0.4534, 0.4285, 0.7946], ["Ga", 0.4368, 0.2585, 0.7884], ["O", 0.2705, 0.2661, 0.6982], ["Nb", 0.6811, 0.6808, 0.937], ["O", 0.5674, 0.8787, 0.7244], ["O", 0.7916, 0.8339, 0.7526], ["O", 0.7826, 0.9621, 0.7978], ["Nb", 0.4212, 0.9177, 0.7141], ["O", 0.4864, 0.7239, 0.7733], ["Ga", 0.5676, 0.4052, 0.7327], ["O", 0.841, 0.6737, 0.6411], ["O", 0.3821, 0.3364, 0.9121], ["O", 0.3534, 0.1784, 0.9601], ["O", 0.7377, 0.7754, 0.6954], ["O", 0.176, 0.42, 0.74], ["O", 0.2701, 0.6382, 0.8031], ["Ga", 0.2255, 0.9528, 0.7727], ["O", 0.0291, 0.9492, 0.8058], ["Nb", 0.4745, 0.9633, 0.8593], ["Ga", 0.2734, 0.5584, 0.7132], ["Ga", 0.253, 0.6164, 0.8757], ["O", 0.0132, 0.4238, 0.803], ["O", 0.3019, 0.4651, 0.843], ["O", 0.1618, 0.7747, 0.7874], ["O", 0.1508, 0.5121, 0.6835], ["Nb", 0.3054, 0.8281, 0.9341], ["O", 0.1315, 0.1378, 0.9197], ["O", 0.4603, 0.9233, 0.9038], ["O", 0.202, 0.369, 0.7944], ["Nb", 0.0457, 0.3161, 0.7669], ["O", 0.8926, 0.559, 0.8089], ["O", 0.9004, 0.3595, 0.7538], ["O", 0.6469, 0.306, 0.6419], ["O", 0.6098, 0.3159, 0.8034], ["Ga", 0.5968, 0.0666, 0.9261], ["O", 0.549, 0.1977, 0.9144], ["O", 0.1987, 0.7055, 0.9035], ["O", 0.7984, 0.9623, 0.8559], ["O", 0.0323, 0.8917, 0.6807], ["Ga", 0.0126, 0.3625, 0.6604], ["Nb", 0.6357, 0.7487, 0.7294], ["Ga", 0.093, 0.7994, 0.8868], ["Nb", 0.7873, 0.3799, 0.7897], ["O", 0.2185, 0.9383, 0.9125], ["O", 0.489, 0.9881, 0.9582], ["O", 0.5259, 0.5162, 0.9581], ["O", 0.5746, 0.0906, 0.6963], ["O", 0.8236, 0.6681, 0.9594], ["O", 0.1977, 0.36, 0.9602], ["O", 0.9578, 0.5916, 0.7109], ["Nb", 0.4002, 0.548, 0.8083], ["O", 0.8462, 0.205, 0.6405], ["O", 0.3352, 0.0066, 0.8532], ["O", 0.1949, 0.8695, 0.9621], ["O", 0.944, 0.6729, 0.9084], ["O", 0.4185, 0.2449, 0.7481], ["O", 0.0276, 0.0115, 0.9632], ["Nb", 0.1521, 0.0185, 0.8361], ["O", 0.4435, 0.4636, 0.6433], ["O", 0.6717, 0.4939, 0.9184], ["O", 0.2863, 0.7097, 0.7326], ["O", 0.5622, 0.5621, 0.7394], ["Ga", 0.2127, 0.9676, 0.6671], ["O", 0.9788, 0.1391, 0.7535], ["Nb", 0.836, 0.4208, 0.7175], ["O", 0.3418, 0.6618, 0.6386], ["Ga", 0.8399, 0.2339, 0.889], ["O", 0.9784, 0.18, 0.8092], ["O", 0.9796, 0.5218, 0.9604], ["O", 0.1067, 0.5169, 0.8506], ["Ga", 0.1847, 0.0282, 0.9423], ["O", 0.6634, 0.3928, 0.7018], ["O", 0.6472, 0.7769, 0.6424], ["Ga", 0.2596, 0.1357, 0.7234], ["Nb", 0.7895, 0.0895, 0.8294], ["O", 0.3783, 0.9438, 0.756], ["O", 0.8661, 0.9052, 0.9193], ["O", 0.8597, 0.3064, 0.6875], ["Ga", 0.2905, 0.2973, 0.6604], ["O", 0.4476, 0.6215, 0.6969], ["O", 0.5626, 0.025, 0.6395], ["O", 0.0144, 0.9015, 0.8681], ["O", 0.6675, 0.7076, 0.8977], ["Ga", 0.1963, 0.6669, 0.6587], ["Nb", 0.5195, 0.3239, 0.9336], ["Ga", 0.3255, 0.7538, 0.7704], ["O", 0.3353, 0.8119, 0.6829], ["Ga", 0.8291, 0.8558, 0.8805], ["O", 0.164, 0.181, 0.8443], ["Nb", 0.2182, 0.3468, 0.9214], ["Nb", 0.8604, 0.8211, 0.6629], ["O", 0.7611, 0.0843, 0.915], ["O", 0.1071, 0.749, 0.848], ["O", 0.3873, 0.771, 0.858], ["O", 0.7228, 0.4238, 0.7543], ["O", 0.2749, 0.5101, 0.9021], ["O", 0.8768, 0.146, 0.9649], ["O", 0.2854, 0.1351, 0.6435]]}, "definitions": "The barrier for holes is the channel's valence edge less the insulator's, and that for electrons is the insulator's conduction edge less the channel's. By our own rule, the glass's valence edge passes over one filled level for every 20 anions, which in oxides usually puts it 0.2 to 0.7 eV under the highest, and with nitrogen can put it further. Its conduction edge passes over up to as many empty levels that are spread over fewer than ten atoms.", "run_times": ["r²SCAN and HSE06 on the channel's crystal (4 atoms): 11 s on 16 vCPUs (Intel Xeon).", "melt, quench and vibrations of the glass with PET-MAD, 6 runs (108 atoms): 2,127 to 2,762 s each on 4 vCPUs (AMD EPYC).", "r²SCAN relaxation of the glass in the DFT code, 6 runs (108 atoms): 172 to 820 s each on 16 vCPUs (AMD EPYC, Intel Xeon).", "levels of the glass in the DFT code, once with HSE06 and twice with dielectric-dependent PBE0, 6 runs (108 atoms): 312 to 695 s each on 16 vCPUs (AMD EPYC, Intel Xeon).", "melt and quench of the insulator on the channel with PET-MAD, 10 runs (291 atoms): 817 to 1,413 s each on 16 vCPUs (AMD EPYC, Intel Xeon).", "r²SCAN relaxation of the stack in the DFT code, 10 runs (381 atoms): 419 to 1,259 s each on 16 vCPUs (AMD EPYC, Intel Xeon)."]}